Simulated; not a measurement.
{"formula": "K2AuAs", "space_group": "Cmcm", "property": "band gap", "method": {"name": "HSE06, without phonons or spin–orbit coupling, but for the values that name the coupling", "program": "dft", "known_error": "In our tests on 150 semiconductors to which it gave 1 to 4 eV, HSE06 missed the measured gap by 0.3 eV on average, and was up to about 1 eV too narrow in ionic ones."}, "notes": ["The change that spin–orbit coupling makes to the gap is from HSE06 made self-consistent with it.", "In our tests on 16 gaps under 4 eV, HSE06 with the coupling was 0.2 eV narrower than measured on average, and it can be 1 eV narrower in an ionic crystal.", "Coordinates of k are in the reciprocal axes of the conventional cell."], "structure": {"cell": {"a": 9.845, "b": 7.572, "c": 6.14}, "sites": [["K", "8g", 0.172, 0.3485, 0.25], ["Au", "4a", 0, 0, 0], ["As", "4c", 0, 0.7389, 0.25]], "relaxed_in": "r²SCAN+rVV10", "starting_structure": "a calculated one, made by putting other elements into a structure from the Materials Project or the Crystallography Open Database and relaxing it with the learned potential PET-OMat"}, "values": {"band_gap_eV": 1.54, "gap_type": "indirect", "valence_top_at": "zone-boundary point k = (1, 0, 0)", "conduction_bottom_at": "Γ", "least_direct_gap_eV": 1.58, "least_direct_gap_at": "Γ", "band_gap_with_spin_orbit_eV": 1.44, "least_direct_gap_with_spin_orbit_eV": 1.48}, "ground_state": {"method": "r²SCAN+rVV10", "program": "dft", "energy_above_hull_meV_per_atom": 0, "band_gap_eV": 1.21, "band_gap_with_spin_orbit_eV": 1.1, "magnetic_order": "none"}, "run_times": {"this_property": ["HSE06 single point with band energies, 2 runs (8 atoms): 10 s (3×3×3 k-mesh, bands at 1 k-point) and 21 s (105 k-points, bands at 4 k-points) on 16 vCPUs (Intel Xeon).", "HSE06+SOC single point with band energies (8 atoms, 3×3×3 k-mesh, bands at 1 k-point): 74 s on 16 vCPUs (Intel Xeon).", "Together these used 28 vCPU-minutes."]}}